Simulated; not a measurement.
{"formula": "Co3(BO3)(PO4)", "space_group": "Cm", "property": "a calculation that gave no result", "of": {"calculation": "magnetocrystalline anisotropy", "settings": {"functional": "r2SCAN", "self-consistent": false}}, "method": {"name": "magnetocrystalline anisotropy, for the crystal as relaxed in r²SCAN+U (U = 2.3 eV on Co)", "program": "dft"}, "notes": ["The remaining notes are on the crystal's structure and ground state.", "In our tests on oxides, the gap in r²SCAN with a U missed measured ones by 0.5 eV on average, and was about as often too wide as too narrow.", "r²SCAN+U can choose the wrong magnetic order, or give one to a crystal that really has none."], "structure": {"cell": {"a": 9.823, "b": 12.694, "c": 4.899, "beta": 119.7}, "sites": [["Co", "4b", 0, 0.1106, 0], ["Co", "4b", 0.0176, 0.3578, 0.0544], ["Co", "4b", 0.1921, 0.2457, 0.693], ["B", "4b", 0.3593, 0.2829, 0.3561], ["P", "2a", 0.1898, 0, 0.693], ["P", "2a", 0.6527, 0, 0.7145], ["O", "2a", 0.044, 0, 0.7344], ["O", "2a", 0.1403, 0, 0.3417], ["O", "2a", 0.5669, 0, 0.9072], ["O", "2a", 0.8315, 0, 0.9358], ["O", "4b", 0.1061, 0.4002, 0.5111], ["O", "4b", 0.209, 0.2797, 0.1096], ["O", "4b", 0.2864, 0.0997, 0.8502], ["O", "4b", 0.3888, 0.2781, 0.6622], ["O", "4b", 0.4845, 0.2858, 0.3001]], "relaxed_in": "r²SCAN+U (U = 2.3 eV on Co)", "starting_structure": "a measured one from the Crystallography Open Database"}, "ground_state": {"method": "r²SCAN+U", "program": "dft", "energy_above_hull_meV_per_atom": 5, "magnetic_order": "antiferromagnetic"}, "notes_on_the_results": {"notes": ["The anisotropy is not settled, since the spins' response to spin–orbit coupling comes out unstable. An unstable response may be the method's fault, or the calculated collinear order may be no minimum."]}, "run_times": {"this_calculation": ["r²SCAN single point with force-theorem magnetic anisotropy, stopped by an error, 3 runs (48 atoms, 3×3×3 k-mesh, spin-polarised): 4.0 to 6.2 min each on 16 vCPUs (AMD EPYC), summing to 15 min."]}}